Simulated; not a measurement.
{"material": "amorphous SiO₂/largely crystalline HfO₂ with an oxide layer of 50% Ag and 50% Sr, at 10.9×10¹⁴ cations/cm²", "family": "thinner and thicker dipole layers between amorphous silica and largely crystalline hafnia", "design": {"dopant": "Ag", "codopant": "Sr", "share": 50, "cations": 12}, "added_cations_1e14_per_cm2": {"Ag": 5.44, "Sr": 5.44}, "method": "Learned potentials made this structure. NEP89 quenched the two films, and PET-MAD relaxed them, and then, with every mass set to 25 u, melted the middle of the stack at 5000 K, held it at 3200 K for 4.5 ps, cooled it to 1400 K in 9 ps and then to 100 K, and relaxed it. r²SCAN at 500 eV (PAW, Γ point, dipole correction) then relaxed it for up to 12 steps, towards 0.12 eV/Å. Atoms tagged 0 stayed where the potentials put them, and those tagged 2 moved as one body. The undoped stacks' and crystalline oxides' values were calculated beforehand in the DFT code, with the same PAW files. A threshold shift is the vacuum step of a blank, which is the same stack with a layer of HfO₂, less this stack's. The blank's layer has as many cations as this one. What HSE06 adds to the blank is taken from a blank with eight. No cell was tested for whether bonds still join the silica to the hafnia.", "check_against_measurements": "At this dose the method failed its check. With La, Al and Y, mean shifts from the blank were 0.37 V off, where predicting no shift gives 0.29, though the three came out in the measured order. From the stack with no layer, which wasn't the check's zero, they were 0.20 V off. The measured values were interpolated or scaled from other doses, and the other elements and quantities are unchecked at this one. No measured shift was compared for Ag. Measured with Sr alone, in other stacks: the most negative of five caps of unknown dose (Kirsch et al., Applied Physics Letters, 2008), whose shifts were 0.25 to 0.6 V in size (Sivasubramani et al., VLSI Symposium 2007).", "limits": "There is no silicon channel, gate metal or fixed charge, and the layer was put at the interface by hand. The potentials have no explicit long-range electrostatics. PET-MAD's energies favour large dipoles more than r²SCAN's do, so it probably exaggerates differences between layers. The slab's free faces can set its gap. The melt's height is fixed by an assumed volume for each oxide, which the added thickness mostly repeats.", "note": "This is one small glass. Its step scatters from glass to glass by 0.6 to 1.2 V, depending on the layer, so only the mean of many is a prediction. A state's shares are as the DFT code divides it among the atoms, and another division would give other shares.", "zero_of_the_shifts": "The blank only adds HfO₂ to HfO₂, which should shift nothing, yet its vacuum step lies 0.41 ± 0.05 V from that of the stack with no layer, for an unknown cause. So the zero of these shifts is unsure by about that much, and those from the blank were mostly more negative than the measured ones.", "threshold_shift_of_all_cells_V": {"mean": -1.502, "standard_error": 0.084, "cells": 121, "mean_from_the_stack_with_no_layer": -1.075}, "r2SCAN": {"vacuum_step_hafnia_less_silica_eV": -0.321, "slab_gap_eV": 2.307, "highest_filled_state_shares": {"Si": 0.0, "O": 0.48, "Hf": 0.01, "Sr": 0.01, "Ag": 0.5}, "lowest_empty_state_shares": {"Si": 0.02, "O": 0.41, "Hf": 0.03, "Sr": 0.06, "Ag": 0.48}, "threshold_shift_V": -1.592, "largest_force_left_eV_per_angstrom": 0.121, "dopants": {"Ag": {"effective_coordination_number": 2.65, "oxygen_bond_angstrom": 2.231, "share_of_its_oxygens_on_Si": 0.58, "share_of_its_oxygens_on_Hf": 0.33}, "Sr": {"effective_coordination_number": 4.91, "oxygen_bond_angstrom": 2.489, "share_of_its_oxygens_on_Si": 0.56, "share_of_its_oxygens_on_Hf": 0.56}}, "Si_O_Si_bridges": 41, "oxygens_on_one_Si": 14, "O_O_bonds": 0}, "structure_from_the_learned_potentials": {"cell_angstrom": [10.5, 10.5, 30.0], "elements": "Si O Si O O O O O O Si O O O O Si Si O Si O Si O O O O Si O Si Si O O Si O O Si Si Si O O O Si O Si O O O Si Si Si Si O O O O O O O O O O O Si Si O O Si O O Si O O O O O O O Hf Hf O O Hf O O O Hf O O Hf O Hf O O Hf O Hf O O Hf Hf O O Hf O O Hf O O O O Hf Hf Hf O O O O O Hf O Hf O O O O O O O O Hf Hf O O O Hf Hf Hf O O O O O O Hf Hf O Sr Ag O O O Ag O Ag Sr O Sr Sr Ag Ag O O Ag Sr Sr O O", "tags": "000101000011010100011110011110011111011001010010000110010001110111100011112121111121212121212111112212112121222211122122222112111221221212221222111111111111111111111", "positions_angstrom": [[9.522, 5.212, 6.459], [1.116, 10.161, 7.669], [8.882, 2.516, 6.452], [2.244, 8.81, 11.61], [2.77, 6.05, 5.626], [8.47, 3.044, 12.48], [8.828, 3.955, 5.675], [6.67, 3.954, 9.025], [2.35, 8.626, 5.744], [1.227, 9.735, 6.079], [3.169, 6.39, 19.23], [7.935, 8.311, 12.699], [7.623, 1.512, 6.185], [4.29, 8.43, 9.989], [9.323, 7.994, 6.398], [3.43, 4.456, 9.185], [2.025, 3.406, 5.364], [4.542, 7.228, 8.909], [2.175, 1.933, 7.414], [3.38, 9.615, 10.68], [8.476, 0.863, 10.671], [0.199, 1.314, 9.221], [2.763, 3.664, 12.618], [5.944, 7.46, 8.091], [6.15, 8.318, 6.711], [4.307, 10.391, 11.715], [8.883, 7.239, 11.993], [9.987, 7.921, 9.476], [2.703, 0.236, 9.647], [8.635, 5.38, 7.826], [1.447, 2.0, 5.957], [7.049, 0.992, 13.25], [6.185, 2.422, 11.102], [10.294, 2.581, 17.676], [9.189, 4.295, 11.8], [1.806, 4.551, 11.706], [1.71, 0.561, 5.236], [4.265, 3.11, 9.509], [0.191, 10.475, 14.835], [3.375, 7.465, 6.194], [9.518, 6.581, 5.616], [6.908, 2.466, 12.665], [7.717, 8.217, 6.291], [4.347, 5.766, 9.571], [3.365, 7.484, 7.82], [2.111, 4.739, 6.34], [0.823, 9.603, 16.047], [8.258, 4.146, 8.801], [6.875, 0.624, 7.351], [3.033, 4.495, 7.635], [9.944, 7.774, 7.904], [2.024, 0.004, 16.746], [0.28, 4.182, 12.075], [5.924, 9.937, 6.803], [8.842, 2.826, 8.05], [9.994, 9.473, 9.864], [4.935, 7.755, 5.739], [0.576, 4.932, 6.838], [10.242, 9.147, 5.71], [0.88, 7.235, 9.998], [9.28, 0.383, 9.401], [5.83, 2.665, 9.53], [5.98, 1.523, 8.343], [8.788, 7.252, 10.357], [1.316, 7.479, 11.539], [8.984, 4.334, 10.211], [6.344, 1.328, 18.951], [1.67, 0.915, 8.567], [10.326, 1.927, 6.08], [8.086, 10.448, 8.196], [2.106, 4.408, 10.117], [2.092, 6.153, 12.102], [4.831, 7.108, 15.122], [10.422, 9.278, 17.407], [1.407, 4.727, 24.759], [1.686, 10.375, 18.794], [8.412, 6.172, 23.229], [10.197, 3.836, 18.78], [8.528, 8.897, 20.399], [10.09, 7.772, 20.687], [8.222, 5.405, 17.206], [1.421, 1.157, 21.073], [6.655, 2.336, 22.753], [10.148, 2.454, 20.67], [1.4, 2.284, 24.696], [1.116, 2.801, 16.771], [3.156, 3.58, 24.335], [1.429, 6.498, 21.112], [6.657, 3.586, 24.34], [2.994, 3.835, 19.048], [4.91, 9.978, 24.756], [3.089, 2.488, 20.654], [10.154, 7.579, 22.738], [3.193, 7.838, 20.614], [8.441, 1.226, 21.011], [1.206, 8.933, 20.196], [2.903, 4.047, 17.033], [4.942, 10.396, 19.487], [6.66, 10.306, 22.942], [8.413, 9.984, 24.753], [6.695, 2.512, 20.561], [3.16, 5.05, 22.944], [1.375, 8.167, 15.5], [6.681, 7.912, 20.554], [10.157, 10.306, 22.932], [4.872, 3.651, 20.785], [3.155, 2.329, 22.748], [10.153, 6.435, 19.137], [4.91, 0.921, 23.233], [10.16, 8.833, 24.322], [1.408, 0.918, 23.221], [10.149, 2.333, 22.742], [6.172, 3.511, 13.626], [1.615, 5.499, 17.312], [8.386, 6.42, 21.071], [8.408, 2.291, 24.705], [4.91, 6.169, 23.232], [6.676, 3.934, 19.029], [3.161, 8.832, 24.326], [6.67, 7.584, 22.747], [3.164, 7.578, 22.743], [3.162, 10.302, 22.935], [4.904, 4.73, 24.764], [3.366, 9.114, 18.89], [4.878, 6.466, 21.084], [1.41, 7.536, 24.691], [4.898, 1.165, 21.125], [1.389, 5.245, 19.462], [8.31, 5.206, 19.274], [8.42, 7.54, 24.704], [6.659, 5.057, 22.95], [4.894, 8.99, 20.981], [8.408, 0.925, 23.227], [1.409, 6.164, 23.225], [4.948, 5.139, 19.41], [4.903, 2.287, 24.709], [1.311, 3.733, 20.851], [4.915, 7.537, 24.702], [8.409, 4.735, 24.76], [10.159, 5.051, 22.939], [8.5, 3.708, 20.704], [6.665, 8.834, 24.332], [10.155, 3.58, 24.331], [1.411, 9.978, 24.746], [10.196, 6.748, 16.653], [6.493, 6.529, 16.468], [10.436, 7.726, 12.381], [8.673, 5.7, 12.467], [0.1, 1.366, 18.826], [3.186, 8.344, 14.187], [6.602, 6.436, 19.185], [3.474, 7.512, 17.02], [6.812, 3.334, 16.61], [3.523, 3.325, 15.358], [1.908, 1.739, 14.759], [8.37, 10.478, 18.524], [6.518, 10.184, 11.174], [3.713, 1.864, 12.072], [4.731, 4.878, 17.349], [8.899, 2.195, 17.029], [6.324, 7.851, 13.929], [9.148, 0.006, 12.896], [4.418, 4.962, 13.882], [3.226, 1.166, 19.075], [6.368, 9.121, 18.903]]}, "structure_after_r2SCAN": {"cell_angstrom": [10.5, 10.5, 30.0], "elements": "Si O Si O O O O O O Si O O O O Si Si O Si O Si O O O O Si O Si Si O O Si O O Si Si Si O O O Si O Si O O O Si Si Si Si O O O O O O O O O O O Si Si O O Si O O Si O O O O O O O Hf Hf O O Hf O O O Hf O O Hf O Hf O O Hf O Hf O O Hf Hf O O Hf O O Hf O O O O Hf Hf Hf O O O O O Hf O Hf O O O O O O O O Hf Hf O O O Hf Hf Hf O O O O O O Hf Hf O Sr Ag O O O Ag O Ag Sr O Sr Sr Ag Ag O O Ag Sr Sr O O", "tags": "000101000011010100011110011110011111011001010010000110010001110111100011112121111121212121212111112212112121222211122122222112111221221212221222111111111111111111111", "positions_angstrom": [[9.522, 5.212, 6.459], [1.116, 10.161, 7.669], [8.882, 2.516, 6.452], [2.258, 8.869, 11.526], [2.77, 6.05, 5.626], [8.401, 3.165, 12.475], [8.828, 3.955, 5.675], [6.67, 3.954, 9.025], [2.35, 8.626, 5.744], [1.227, 9.735, 6.079], [2.841, 7.554, 18.901], [8.155, 8.516, 12.744], [7.623, 1.512, 6.185], [4.314, 8.43, 9.976], [9.323, 7.994, 6.398], [3.409, 4.457, 9.173], [2.025, 3.406, 5.364], [4.542, 7.228, 8.909], [2.175, 1.933, 7.414], [3.419, 9.642, 10.646], [8.455, 0.973, 10.61], [0.207, 1.338, 9.208], [2.785, 3.709, 12.448], [5.944, 7.46, 8.091], [6.15, 8.318, 6.711], [4.378, 10.42, 11.644], [8.955, 7.352, 12.015], [9.99, 7.971, 9.47], [2.74, 0.255, 9.609], [8.635, 5.38, 7.826], [1.447, 2.0, 5.957], [6.932, 1.158, 13.25], [6.136, 2.497, 11.095], [10.007, 3.775, 17.28], [9.152, 4.401, 11.805], [1.779, 4.596, 11.603], [1.71, 0.561, 5.236], [4.244, 3.116, 9.481], [-0.224, 11.785, 14.767], [3.375, 7.465, 6.194], [9.518, 6.581, 5.616], [6.815, 2.635, 12.676], [7.717, 8.217, 6.291], [4.329, 5.767, 9.584], [3.365, 7.484, 7.82], [2.111, 4.739, 6.34], [0.479, 10.77, 15.805], [8.258, 4.146, 8.801], [6.875, 0.624, 7.351], [3.033, 4.495, 7.635], [9.944, 7.774, 7.904], [1.782, 1.047, 16.438], [0.265, 4.277, 12.08], [5.924, 9.937, 6.803], [8.842, 2.826, 8.05], [9.988, 9.525, 9.852], [4.935, 7.755, 5.739], [0.576, 4.932, 6.838], [10.242, 9.147, 5.71], [0.892, 7.286, 9.947], [9.277, 0.423, 9.382], [5.811, 2.678, 9.518], [5.98, 1.523, 8.343], [8.805, 7.327, 10.379], [1.375, 7.525, 11.473], [8.981, 4.389, 10.207], [6.022, 2.535, 18.511], [1.67, 0.915, 8.567], [10.326, 1.927, 6.08], [8.086, 10.448, 8.196], [2.028, 4.419, 10.016], [2.168, 6.178, 11.963], [4.468, 7.721, 14.284], [10.181, 10.404, 17.207], [1.088, 5.933, 24.354], [1.352, 11.543, 18.504], [8.093, 7.378, 22.824], [9.883, 5.024, 18.386], [8.218, 10.089, 19.98], [9.77, 8.953, 20.283], [7.886, 6.515, 16.818], [1.105, 2.332, 20.652], [6.336, 3.542, 22.348], [9.825, 3.654, 20.263], [1.081, 3.489, 24.292], [0.832, 4.033, 16.393], [2.837, 4.785, 23.93], [1.083, 7.67, 20.714], [6.338, 4.792, 23.935], [2.679, 5.003, 18.603], [4.591, 11.183, 24.351], [2.768, 3.683, 20.24], [9.835, 8.785, 22.333], [2.872, 9.032, 20.252], [8.12, 2.422, 20.582], [0.928, 10.112, 19.904], [2.624, 5.332, 16.626], [4.629, 11.589, 19.098], [6.341, 11.512, 22.538], [8.094, 11.19, 24.349], [6.375, 3.694, 20.165], [2.841, 6.256, 22.539], [0.776, 9.398, 14.971], [6.374, 9.111, 20.156], [9.838, 11.511, 22.527], [4.53, 4.841, 20.407], [2.836, 3.535, 22.343], [9.82, 7.615, 18.73], [4.591, 2.126, 22.829], [9.841, 10.039, 23.917], [1.089, 2.123, 22.816], [9.83, 3.539, 22.337], [6.055, 3.75, 13.528], [1.282, 6.735, 16.925], [8.071, 7.623, 20.67], [8.089, 3.497, 24.3], [4.591, 7.374, 22.827], [6.334, 5.123, 18.664], [2.842, 10.037, 23.921], [6.351, 8.79, 22.342], [2.844, 8.783, 22.338], [2.843, 11.508, 22.53], [4.585, 5.935, 24.359], [3.054, 10.288, 18.541], [4.583, 7.671, 20.697], [1.09, 8.742, 24.286], [4.617, 2.363, 20.718], [1.057, 6.431, 19.056], [7.979, 6.393, 18.874], [8.101, 8.746, 24.299], [6.34, 6.262, 22.545], [4.591, 10.19, 20.596], [8.089, 2.13, 22.822], [1.09, 7.369, 22.82], [4.636, 6.345, 19.07], [4.584, 3.492, 24.304], [1.009, 4.913, 20.441], [4.596, 8.743, 24.297], [8.09, 5.94, 24.356], [9.84, 6.256, 22.535], [8.186, 4.907, 20.303], [6.346, 10.04, 23.927], [9.836, 4.786, 23.926], [1.092, 11.183, 24.341], [9.831, 7.856, 16.25], [6.138, 7.49, 15.915], [10.541, 7.673, 12.38], [8.643, 5.812, 12.458], [-0.184, 2.562, 18.424], [2.677, 8.718, 14.467], [6.288, 7.629, 18.794], [3.69, 8.715, 16.945], [6.453, 4.299, 16.337], [3.366, 4.402, 15.097], [1.72, 2.752, 14.572], [8.063, 11.664, 18.118], [6.547, 10.345, 11.132], [3.731, 1.866, 12.071], [4.404, 6.226, 17.003], [8.6, 3.37, 16.669], [6.143, 8.501, 13.357], [9.147, 0.362, 12.902], [4.428, 5.461, 13.31], [2.92, 2.334, 18.698], [6.041, 10.305, 18.487]]}, "run_times": ["melt and quench of 2 cells with the learned potential PET-MAD, 64 runs (165 atoms): 2,866 to 7,043 s each on 4 vCPUs (AMD EPYC, Intel Xeon).", "r²SCAN relaxation, 124 runs (165 atoms): 115 to 1,288 s each on 16 vCPUs (AMD EPYC, Intel Xeon).", "HSE06 single point, 4 runs (165 atoms): 513 to 999 s each on 16 vCPUs (AMD EPYC, Intel Xeon)."]}